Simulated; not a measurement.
{"material": "amorphous Sc₁O₁.₂₉N₀.₁₄ on monolayer MoS₂", "family": "amorphous insulators on monolayer channels", "design": {"channel": "MoS2", "host": "Sc", "guest": null, "share": 0.2, "nitrogen": 0.1}, "what": "one periodic stack of amorphous Sc₁O₁.₂₉N₀.₁₄ and monolayer MoS₂, with two interfaces", "formula": "Mo12Sc49H8N7O67S24", "method": "A stack is periodic, with one perfect trigonal prismatic sheet of 12 formula units between the two faces of a film of the insulator. The film was melted and quenched alone by the learned potential PET-MAD, with every mass set to 25 u, and four hydrogens on each face, which extra anions balance (two H₂O in an oxide). Restraints kept it within 21 Å, the anions apart, and each hydrogen on an anion near its face. That potential, with D3's dispersion, laid the sheet on the film and set the stack's height. Then r²SCAN+rVV10 relaxed its atoms for up to about eight steps at Γ, and r²SCAN at one other k-point lined up the sheet and the film's middle by the potentials at their atoms. The insulator's edges are medians over 6 cells of the glass alone, which PET-MAD quenched and r²SCAN relaxed. They are from PBE0 with 1/ε∞ of exact exchange, in one snapshot of PET-MAD's zero-point and 300 K vibrations. The sheet is cut from the 2H crystal, as r²SCAN+rVV10 relaxes that. Its edges are the free sheet's in HSE06, each moved as spin–orbit coupling moves r²SCAN's. The code is our DFT code, but for the crystal, the spin–orbit shifts and the glass's ε∞, which are VASP's.", "check_against_measurements": {"summary": "This method failed its check, against 20 barriers for holes by photoemission on MoS₂ and WS₂ of one or more layers. A change of insulator was 1.31 eV off (root mean square), where 0.5 was allowed and predicting no change gives 1.28. The values were 1.0 eV off, and the worst, one each of TiO₂ and ZnO, 2.5 eV. Three changes of channel on silica were 0.95 eV off, against 0.57. Six conduction edges by internal photoemission were from 0.4 eV too low to 1.4 eV too high. These figures are from before hydrogen was tethered to the anions in the melt. The channel's gap, which the barrier for electrons subtracts, is unchecked, as are the density, the permittivity and the bonds.", "properties": {}}, "caveats": ["The barriers rest on the dipoles of the film's faces, which the potential and the assumed amount of hydrogen set, and the standard errors leave that out. The potential feels no long-range field, and nothing keeps a film unpolarised. So a stack's barriers are for the film's middle, between faces whose own can differ by 2 eV. An insulator that is grown on a sheet may meet it quite differently, and its screening of the sheet's gap isn't included.", "A stack has a gap if r²SCAN gives it over 0.3 eV at its one k-point. The others are averaged in, and the mean is unsound if they are the majority.", "By our own rule, a cell is partly crystallised if its cations' strongest Bragg peak is over half a perfect crystal's. Glassy ones have 0.15 to 0.4 of it, and some lie between.", "The hybrid's gaps of these glasses can miss those of real films by about 2 eV either way. Silica's is 9.9 eV against a measured 8.9 (Afanas'ev and Stesmans, 2000).", "The quick quench leaves defects in some films, such as molecules of water, or silicon with under four anions."], "this_stack": {"electron_barrier_ev": 2.748, "hole_barrier_ev": 0.219, "r2scan_gap_at_one_k_point_ev": 1.418}, "mean_of_all_stacks": {"electron_barrier_ev": 2.758, "hole_barrier_ev": 0.209, "percent_with_a_gap": 100.0}, "partly_crystallised": false, "strongest_bragg_peak_of_the_cations": 0.231, "closest_pair_across_without_hydrogen": {"atoms": "S–O", "angstrom": 2.82}, "hydrogens_on_no_anion": 0, "oxygens_with_two_or_more_hydrogens": 0, "quench_ps": 15.0, "structure_from_learned_potential": {"lattice_angstrom": [[11.0, 0.0, 0.0], [-5.5, 9.526, 0.0], [0.0, 0.0, 23.745]], "sites_fractional": [["Mo", 0.152, 0.641, 0.0634], ["S", 0.8175, 0.3063, 0.9989], ["S", 0.8178, 0.3078, 0.1303], ["Mo", 0.3194, 0.9742, 0.0654], ["S", 0.9839, 0.6415, 0.9981], ["S", 0.9853, 0.6387, 0.1282], ["Mo", 0.1518, 0.141, 0.0659], ["S", 0.8197, 0.8089, 0.9996], ["S", 0.8168, 0.8082, 0.1299], ["Mo", 0.317, 0.4716, 0.0633], ["S", 0.9862, 0.1405, 0.9996], ["S", 0.9839, 0.1406, 0.131], ["Mo", 0.4854, 0.8094, 0.0638], ["S", 0.1481, 0.4724, 0.999], ["S", 0.1525, 0.474, 0.1291], ["Mo", 0.485, 0.3071, 0.0651], ["S", 0.1517, 0.9747, 0.0006], ["S", 0.1518, 0.9725, 0.1314], ["Mo", 0.6517, 0.6396, 0.0642], ["S", 0.3176, 0.3034, 0.9994], ["S", 0.319, 0.3091, 0.1304], ["Mo", 0.818, 0.9753, 0.0648], ["S", 0.4857, 0.6414, 0.9986], ["S", 0.4822, 0.6404, 0.1274], ["Mo", 0.6518, 0.1406, 0.0648], ["S", 0.319, 0.809, 0.9986], ["S", 0.318, 0.8062, 0.1299], ["Mo", 0.8174, 0.4726, 0.0638], ["S", 0.4856, 0.1412, 0.9998], ["S", 0.4862, 0.1417, 0.1308], ["Mo", 0.9848, 0.807, 0.0652], ["S", 0.6506, 0.472, 0.9989], ["S", 0.6527, 0.474, 0.1299], ["Mo", 0.9832, 0.3056, 0.0648], ["S", 0.6526, 0.9754, 0.999], ["S", 0.6512, 0.9741, 0.1301], ["O", 0.5697, 0.8127, 0.5616], ["O", 0.7874, 0.8293, 0.4884], ["O", 0.5436, 0.0698, 0.3658], ["O", 0.267, 0.0407, 0.3913], ["O", 0.0568, 0.0702, 0.6962], ["Sc", 0.8884, 0.2363, 0.5338], ["Sc", 0.4208, 0.1087, 0.6788], ["Sc", 0.5607, 0.4582, 0.2972], ["O", 0.6465, 0.8419, 0.3957], ["O", 0.6866, 0.6373, 0.8788], ["O", 0.1967, 0.528, 0.3594], ["Sc", 0.3197, 0.134, 0.5464], ["O", 0.4466, 0.5364, 0.3462], ["Sc", 0.9635, 0.8135, 0.5182], ["O", 0.1116, 0.7539, 0.3229], ["Sc", 0.0774, 0.563, 0.5355], ["Sc", 0.2866, 0.5457, 0.7414], ["Sc", 0.7781, 0.927, 0.5614], ["N", 0.1765, 0.2541, 0.3661], ["Sc", 0.6448, 0.7131, 0.7287], ["N", 0.9041, 0.2261, 0.7062], ["Sc", 0.8118, 0.0225, 0.4357], ["O", 0.6507, 0.5788, 0.6684], ["Sc", 0.7854, 0.7487, 0.402], ["Sc", 0.0665, 0.3487, 0.6524], ["O", 0.2334, 0.2446, 0.585], ["O", 0.8312, 0.1557, 0.3679], ["Sc", 0.4289, 0.4165, 0.4129], ["N", 0.4459, 0.9356, 0.6478], ["O", 0.3356, 0.2621, 0.4754], ["Sc", 0.6606, 0.422, 0.7181], ["Sc", 0.8276, 0.6663, 0.8126], ["Sc", 0.4138, 0.3934, 0.6353], ["O", 0.7848, 0.9476, 0.2827], ["O", 0.8456, 0.4976, 0.7695], ["O", 0.3067, 0.399, 0.7907], ["O", 0.2705, 0.7389, 0.7571], ["O", 0.0905, 0.1415, 0.8017], ["Sc", 0.0931, 0.6457, 0.3978], ["O", 0.1406, 0.5511, 0.6745], ["O", 0.2926, 0.4515, 0.8887], ["O", 0.6269, 0.5417, 0.7795], ["O", 0.2441, 0.3719, 0.6854], ["O", 0.233, 0.0037, 0.6185], ["O", 0.7246, 0.049, 0.5046], ["O", 0.9994, 0.2075, 0.4663], ["Sc", 0.9752, 0.1006, 0.3156], ["Sc", 0.3319, 0.9023, 0.3437], ["O", 0.2941, 0.7798, 0.4141], ["Sc", 0.395, 0.6755, 0.3885], ["O", 0.2643, 0.0285, 0.7447], ["O", 0.9309, 0.7243, 0.2353], ["O", 0.4399, 0.2978, 0.7077], ["O", 0.6366, 0.5582, 0.4403], ["Sc", 0.7902, 0.7746, 0.2584], ["O", 0.6317, 0.2131, 0.7161], ["O", 0.4842, 0.2572, 0.6032], ["O", 0.0189, 0.6978, 0.5685], ["O", 0.1172, 0.0082, 0.5106], ["O", 0.4415, 0.0668, 0.5073], ["O", 0.6677, 0.3048, 0.4356], ["Sc", 0.0376, 0.3523, 0.3979], ["Sc", 0.6337, 0.9501, 0.3311], ["Sc", 0.5786, 0.6278, 0.5139], ["O", 0.0827, 0.0196, 0.28], ["Sc", 0.8946, 0.0549, 0.7587], ["O", 0.054, 0.7671, 0.7974], ["Sc", 0.2731, 0.9012, 0.8087], ["Sc", 0.2419, 0.2196, 0.7426], ["N", 0.8448, 0.8284, 0.7643], ["O", 0.2672, 0.7229, 0.5651], ["Sc", 0.7218, 0.2803, 0.3569], ["O", 0.6023, 0.6155, 0.238], ["Sc", 0.7124, 0.1143, 0.6719], ["Sc", 0.1144, 0.316, 0.8361], ["Sc", 0.1256, 0.8776, 0.2539], ["Sc", 0.7769, 0.4944, 0.4692], ["O", 0.7956, 0.4537, 0.6494], ["Sc", 0.4647, 0.1472, 0.4271], ["Sc", 0.1975, 0.8065, 0.6243], ["N", 0.7054, 0.3828, 0.2837], ["O", 0.0133, 0.4978, 0.2448], ["Sc", 0.4014, 0.6833, 0.6069], ["Sc", 0.4726, 0.8523, 0.7264], ["O", 0.8563, 0.406, 0.5278], ["Sc", 0.2565, 0.3895, 0.5246], ["O", 0.7142, 0.5451, 0.5456], ["Sc", 0.0603, 0.619, 0.7415], ["O", 0.9356, 0.6885, 0.4434], ["Sc", 0.9087, 0.5663, 0.2902], ["O", 0.2851, 0.962, 0.8838], ["O", 0.0908, 0.3986, 0.5661], ["O", 0.0418, 0.29, 0.2769], ["O", 0.4853, 0.6857, 0.7889], ["Sc", 0.1387, 0.1038, 0.4305], ["Sc", 0.2943, 0.1596, 0.3143], ["O", 0.9164, 0.457, 0.3665], ["O", 0.6868, 0.9389, 0.7157], ["Sc", 0.2499, 0.4123, 0.3051], ["Sc", 0.4822, 0.5434, 0.8365], ["Sc", 0.0419, 0.8932, 0.734], ["Sc", 0.8445, 0.6559, 0.6261], ["N", 0.8944, 0.8524, 0.596], ["N", 0.4201, 0.5231, 0.5723], ["O", 0.3921, 0.5499, 0.462], ["O", 0.4842, 0.9778, 0.7927], ["O", 0.0838, 0.4551, 0.786], ["O", 0.8869, 0.1897, 0.8226], ["O", 0.6947, 0.1677, 0.591], ["Sc", 0.5333, 0.9892, 0.556], ["Sc", 0.8691, 0.3177, 0.772], ["O", 0.0813, 0.504, 0.4583], ["Sc", 0.0615, 0.0507, 0.6131], ["O", 0.4492, 0.6713, 0.6861], ["O", 0.3638, 0.3344, 0.2671], ["O", 0.3232, 0.0105, 0.2763], ["O", 0.4799, 0.2987, 0.3628], ["O", 0.9218, 0.1214, 0.5936], ["O", 0.943, 0.9682, 0.394], ["O", 0.7657, 0.6561, 0.3274], ["O", 0.0297, 0.7424, 0.6815], ["Sc", 0.6933, 0.3545, 0.5839], ["O", 0.4401, 0.8067, 0.3185], ["H", 0.544, 0.6057, 0.206], ["H", 0.6916, 0.3292, 0.2469], ["H", 0.0398, 0.5232, 0.2062], ["H", 0.0124, 0.3543, 0.2592], ["H", 0.3469, 0.0116, 0.9143], ["H", 0.7109, 0.6835, 0.9148], ["H", 0.5624, 0.0592, 0.8085], ["H", 0.2875, 0.4783, 0.9268]]}, "structure_after_r2scan": {"lattice_angstrom": [[11.0, 0.0, 0.0], [-5.5, 9.526, 0.0], [0.0, 0.0, 23.745]], "sites_fractional": [["Mo", 0.1209, 0.614, 0.0664], ["S", 0.7872, 0.2802, 0.0016], ["S", 0.7884, 0.282, 0.1336], ["Mo", 0.2883, 0.9477, 0.0676], ["S", 0.9539, 0.6144, 0.0006], ["S", 0.9548, 0.6128, 0.1317], ["Mo", 0.1209, 0.1142, 0.068], ["S", 0.7885, 0.7825, 0.0028], ["S", 0.7885, 0.7824, 0.1329], ["Mo", 0.2867, 0.4459, 0.0662], ["S", 0.9547, 0.1144, 0.0018], ["S", 0.9543, 0.1151, 0.1338], ["Mo", 0.4543, 0.7825, 0.0675], ["S", 0.119, 0.4462, 0.001], ["S", 0.1222, 0.4476, 0.1322], ["Mo", 0.4538, 0.2809, 0.0676], ["S", 0.1219, 0.9479, 0.0019], ["S", 0.1216, 0.9466, 0.1337], ["Mo", 0.6212, 0.614, 0.0677], ["S", 0.2867, 0.2783, 0.0013], ["S", 0.287, 0.2813, 0.1333], ["Mo", 0.7876, 0.9493, 0.0677], ["S", 0.4564, 0.6165, 0.002], ["S", 0.4512, 0.613, 0.1315], ["Mo", 0.6213, 0.1148, 0.0679], ["S", 0.2885, 0.7823, 0.0013], ["S", 0.2862, 0.7799, 0.1335], ["Mo", 0.7876, 0.4474, 0.0669], ["S", 0.455, 0.1148, 0.0023], ["S", 0.4546, 0.1151, 0.1337], ["Mo", 0.9552, 0.7805, 0.0674], ["S", 0.6201, 0.4473, 0.0016], ["S", 0.6213, 0.4472, 0.1333], ["Mo", 0.9541, 0.2807, 0.0675], ["S", 0.621, 0.9488, 0.0017], ["S", 0.6207, 0.9481, 0.1339], ["O", 0.5721, 0.8137, 0.5616], ["O", 0.7932, 0.8362, 0.4884], ["O", 0.5458, 0.0724, 0.3653], ["O", 0.2703, 0.0459, 0.3895], ["O", 0.0694, 0.0812, 0.6952], ["Sc", 0.892, 0.24, 0.5348], ["Sc", 0.4149, 0.1065, 0.6727], ["Sc", 0.5619, 0.4592, 0.2969], ["O", 0.6503, 0.8452, 0.3957], ["O", 0.7015, 0.6409, 0.8783], ["O", 0.1979, 0.5313, 0.3574], ["Sc", 0.3231, 0.1395, 0.5454], ["O", 0.4488, 0.5387, 0.346], ["Sc", 0.9668, 0.8173, 0.5182], ["O", 0.1135, 0.7552, 0.3211], ["Sc", 0.0832, 0.5679, 0.5345], ["Sc", 0.3073, 0.5606, 0.7419], ["Sc", 0.7805, 0.9295, 0.5624], ["N", 0.1772, 0.2564, 0.3651], ["Sc", 0.6571, 0.7207, 0.7272], ["N", 0.9287, 0.2446, 0.7049], ["Sc", 0.8154, 0.0266, 0.4365], ["O", 0.655, 0.5795, 0.667], ["Sc", 0.7903, 0.7542, 0.4019], ["Sc", 0.0903, 0.3658, 0.6518], ["O", 0.2384, 0.2509, 0.5851], ["O", 0.8342, 0.1604, 0.3676], ["Sc", 0.4387, 0.4238, 0.4135], ["N", 0.4511, 0.942, 0.6464], ["O", 0.3388, 0.2653, 0.4741], ["Sc", 0.6742, 0.4268, 0.7195], ["Sc", 0.8443, 0.6761, 0.8108], ["Sc", 0.4341, 0.4074, 0.6358], ["O", 0.787, 0.9513, 0.2826], ["O", 0.8643, 0.5119, 0.7689], ["O", 0.3255, 0.41, 0.7899], ["O", 0.2884, 0.7509, 0.7583], ["O", 0.1078, 0.153, 0.8005], ["Sc", 0.094, 0.6517, 0.3975], ["O", 0.1702, 0.5762, 0.6695], ["O", 0.3031, 0.4621, 0.8881], ["O", 0.6417, 0.5513, 0.7782], ["O", 0.2666, 0.3879, 0.6854], ["O", 0.238, 0.0078, 0.6183], ["O", 0.7281, 0.0526, 0.5051], ["O", 0.003, 0.2121, 0.4657], ["Sc", 0.9773, 0.1057, 0.3158], ["Sc", 0.3366, 0.9065, 0.3422], ["O", 0.2963, 0.7844, 0.4122], ["Sc", 0.3959, 0.6772, 0.3885], ["O", 0.2727, 0.036, 0.7419], ["O", 0.9313, 0.7293, 0.2343], ["O", 0.4561, 0.2999, 0.7069], ["O", 0.6423, 0.5645, 0.4399], ["Sc", 0.7904, 0.7782, 0.2596], ["O", 0.6707, 0.2325, 0.7262], ["O", 0.4891, 0.2611, 0.6014], ["O", 0.0241, 0.7018, 0.5678], ["O", 0.1195, 0.0132, 0.5109], ["O", 0.4441, 0.0699, 0.5072], ["O", 0.6678, 0.3085, 0.435], ["Sc", 0.0396, 0.3579, 0.3984], ["Sc", 0.6371, 0.9542, 0.3316], ["Sc", 0.5836, 0.6359, 0.5142], ["O", 0.0851, 0.0251, 0.2803], ["Sc", 0.9127, 0.0681, 0.7577], ["O", 0.069, 0.7792, 0.7952], ["Sc", 0.2874, 0.9121, 0.8056], ["Sc", 0.2576, 0.23, 0.7414], ["N", 0.858, 0.8366, 0.7623], ["O", 0.2746, 0.7291, 0.5621], ["Sc", 0.7233, 0.2831, 0.3565], ["O", 0.6033, 0.6191, 0.2378], ["Sc", 0.737, 0.1334, 0.6717], ["Sc", 0.1294, 0.3286, 0.8332], ["Sc", 0.1251, 0.8822, 0.2549], ["Sc", 0.7818, 0.4987, 0.4678], ["O", 0.7995, 0.4542, 0.6481], ["Sc", 0.4666, 0.1495, 0.4272], ["Sc", 0.2025, 0.8058, 0.6226], ["N", 0.7099, 0.3862, 0.2824], ["O", 0.0127, 0.5044, 0.2403], ["Sc", 0.4014, 0.6846, 0.6079], ["Sc", 0.4901, 0.8684, 0.7248], ["O", 0.8622, 0.4112, 0.5259], ["Sc", 0.2614, 0.3934, 0.5243], ["O", 0.7213, 0.5523, 0.5447], ["Sc", 0.0777, 0.6293, 0.7413], ["O", 0.9401, 0.6945, 0.4425], ["Sc", 0.909, 0.5708, 0.2899], ["O", 0.2988, 0.9567, 0.8853], ["O", 0.0964, 0.4038, 0.5651], ["O", 0.0467, 0.2926, 0.2733], ["O", 0.5018, 0.6956, 0.7889], ["Sc", 0.1417, 0.1084, 0.4303], ["Sc", 0.2967, 0.1633, 0.3136], ["O", 0.9164, 0.4621, 0.3676], ["O", 0.7046, 0.9565, 0.7146], ["Sc", 0.2521, 0.4144, 0.3057], ["Sc", 0.4984, 0.551, 0.8351], ["Sc", 0.0539, 0.9008, 0.7305], ["Sc", 0.8524, 0.6595, 0.626], ["N", 0.8992, 0.8561, 0.5967], ["N", 0.4261, 0.5282, 0.5718], ["O", 0.3961, 0.5538, 0.4612], ["O", 0.4979, 0.004, 0.7865], ["O", 0.1027, 0.4687, 0.7821], ["O", 0.9095, 0.2059, 0.8222], ["O", 0.7008, 0.1749, 0.5909], ["Sc", 0.5378, 0.993, 0.5563], ["Sc", 0.8771, 0.3257, 0.7714], ["O", 0.0893, 0.5115, 0.457], ["Sc", 0.0669, 0.0588, 0.612], ["O", 0.4679, 0.6868, 0.6856], ["O", 0.3672, 0.3385, 0.2656], ["O", 0.3244, 0.0131, 0.2743], ["O", 0.4842, 0.3031, 0.3616], ["O", 0.9231, 0.1239, 0.5941], ["O", 0.9464, 0.9728, 0.3935], ["O", 0.7709, 0.6591, 0.3272], ["O", 0.0378, 0.7445, 0.6801], ["Sc", 0.6983, 0.3599, 0.5816], ["O", 0.444, 0.8096, 0.3177], ["H", 0.5276, 0.6158, 0.2163], ["H", 0.6982, 0.3347, 0.2452], ["H", 0.1095, 0.5742, 0.2333], ["H", 0.0143, 0.3546, 0.2571], ["H", 0.3863, 0.0041, 0.9053], ["H", 0.7259, 0.6929, 0.9131], ["H", 0.5657, 0.1005, 0.7759], ["H", 0.2961, 0.4988, 0.9239]]}, "definitions": "The barrier for holes is the channel's valence edge less the insulator's, and that for electrons is the insulator's conduction edge less the channel's. By our own rule, the glass's valence edge passes over one filled level for every 20 anions, which in oxides usually puts it 0.2 to 0.7 eV under the highest, and with nitrogen can put it further. Its conduction edge passes over up to as many empty levels that are spread over fewer than ten atoms.", "run_times": ["r²SCAN and HSE06 on the channel in our DFT code, 2 runs (3 to 12 atoms): 8 to 30 s each on 16 vCPUs (AMD EPYC, Intel Xeon).", "melt, quench and vibrations of the glass with PET-MAD, 6 runs (107 atoms): 2,250 to 2,379 s each on 4 vCPUs (AMD EPYC).", "r²SCAN relaxation of the glass in our DFT code, 6 runs (107 atoms): 133 to 619 s each on 16 vCPUs (AMD EPYC, Intel Xeon).", "levels of the glass in our DFT code, once with HSE06 and twice with dielectric-dependent PBE0, 6 runs (107 atoms): 190 to 621 s each on 16 vCPUs (AMD EPYC, Intel Xeon).", "melt and quench of the film with PET-MAD, 16 runs (131 atoms): 972 to 2,315 s each on 4 vCPUs (AMD EPYC, Intel Xeon).", "relaxation of the sheet on the film with PET-MAD and D3, 16 runs (167 atoms): 292 to 710 s each on 4 vCPUs (AMD EPYC, Intel Xeon).", "r²SCAN+rVV10 relaxation of the stack in our DFT code, 16 runs (167 atoms): 60 to 296 s each on 16 vCPUs (AMD EPYC, Intel Xeon)."]}